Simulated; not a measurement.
{"material": "amorphous Ti₀.₉Sm₀.₁O₁.₁₉N₀.₅₁ on monolayer MoS₂", "family": "amorphous insulators on monolayer channels", "design": {"channel": "MoS2", "host": "Ti", "guest": "Sm", "share": 0.1, "nitrogen": 0.3}, "what": "one periodic stack of amorphous Ti₀.₉Sm₀.₁O₁.₁₉N₀.₅₁ and monolayer MoS₂, with two interfaces", "formula": "Mo12Sm4Ti37H8N22O51S24", "method": "A stack is periodic, with one perfect trigonal prismatic sheet of 12 formula units between the two faces of a film of the insulator. The film was melted and quenched alone by the learned potential PET-MAD, with every mass set to 25 u, and four hydrogens on each face, which extra anions balance (two H₂O in an oxide). Restraints kept it within 21 Å, the anions apart, and each hydrogen on an anion near its face. That potential, with D3's dispersion, laid the sheet on the film and set the stack's height. Then r²SCAN+rVV10 relaxed its atoms for up to about eight steps at Γ, and r²SCAN at one other k-point lined up the sheet and the film's middle by the potentials at their atoms. The insulator's edges are medians over 6 cells of the glass alone, which PET-MAD quenched and r²SCAN relaxed. They are from PBE0 with 1/ε∞ of exact exchange, in one snapshot of PET-MAD's zero-point and 300 K vibrations. The sheet is cut from the 2H crystal, as r²SCAN+rVV10 relaxes that. Its edges are the free sheet's in HSE06, each moved as spin–orbit coupling moves r²SCAN's. The code is our DFT code, but for the crystal, the spin–orbit shifts and the glass's ε∞, which are VASP's.", "check_against_measurements": {"summary": "This method failed its check, against 20 barriers for holes by photoemission on MoS₂ and WS₂ of one or more layers. A change of insulator was 1.31 eV off (root mean square), where 0.5 was allowed and predicting no change gives 1.28. The values were 1.0 eV off, and the worst, one each of TiO₂ and ZnO, 2.5 eV. Three changes of channel on silica were 0.95 eV off, against 0.57. Six conduction edges by internal photoemission were from 0.4 eV too low to 1.4 eV too high. These figures are from before hydrogen was tethered to the anions in the melt. The channel's gap, which the barrier for electrons subtracts, is unchecked, as are the density, the permittivity and the bonds.", "properties": {}}, "known_limit": "Where our DFT code holds a lanthanide's 4f shell in the core, it uses pslibrary's PAW files with an added f projector. That projector was set by agreement with VASP, so a repeat in VASP isn't wholly independent.", "caveats": ["The barriers rest on the dipoles of the film's faces, which the potential and the assumed amount of hydrogen set, and the standard errors leave that out. The potential feels no long-range field, and nothing keeps a film unpolarised. So a stack's barriers are for the film's middle, between faces whose own can differ by 2 eV. An insulator that is grown on a sheet may meet it quite differently, and its screening of the sheet's gap isn't included.", "A stack has a gap if r²SCAN gives it over 0.3 eV at its one k-point. The others are averaged in, and the mean is unsound if they are the majority.", "The learned potential treated Sm as Y. DFT has Sm with its 4f shell in the core, so the edges leave out any 4f levels.", "By our own rule, a cell is partly crystallised if its cations' strongest Bragg peak is over half a perfect crystal's. Glassy ones have 0.15 to 0.4 of it, and some lie between.", "The hybrid's gaps of these glasses can miss those of real films by about 2 eV either way. Silica's is 9.9 eV against a measured 8.9 (Afanas'ev and Stesmans, 2000).", "The quick quench leaves defects in some films, such as molecules of water, or silicon with under four anions."], "against_photoemission": "This very pair wasn't compared. In the check's TiO₂ on monolayer MoS₂, the barrier for holes is within 0.1 eV of one group's measured value. In the check's TiO₂ on multilayer MoS₂, the barrier for holes is 2.49 eV above one group's measured value. Those two groups' measurements conflict by about 2.5 eV, once the calculated change with thickness is allowed for. Nitrogen moves the valence edge, and this design may miss by another amount.", "this_stack": {"electron_barrier_ev": 0.728, "hole_barrier_ev": 0.43, "r2scan_gap_at_one_k_point_ev": 2.079}, "mean_of_all_stacks": {"electron_barrier_ev": 0.571, "hole_barrier_ev": 0.584, "percent_with_a_gap": 93.75}, "partly_crystallised": false, "strongest_bragg_peak_of_the_cations": 0.302, "closest_pair_across_without_hydrogen": {"atoms": "S–O", "angstrom": 3.09}, "hydrogens_on_no_anion": 0, "oxygens_with_two_or_more_hydrogens": 0, "quench_ps": 14.4, "structure_from_learned_potential": {"lattice_angstrom": [[11.0, 0.0, 0.0], [-5.5, 9.526, 0.0], [0.0, 0.0, 25.319]], "sites_fractional": [["Mo", 0.1824, 0.6852, 0.052], ["S", 0.8498, 0.3524, 0.9907], ["S", 0.849, 0.3516, 0.1134], ["Mo", 0.3496, 0.0184, 0.0519], ["S", 0.016, 0.6864, 0.9911], ["S", 0.0169, 0.6861, 0.1138], ["Mo", 0.1827, 0.1851, 0.0522], ["S", 0.8498, 0.8518, 0.9906], ["S", 0.8496, 0.8527, 0.1136], ["Mo", 0.3496, 0.5184, 0.0525], ["S", 0.0163, 0.1853, 0.9907], ["S", 0.0156, 0.1849, 0.1135], ["Mo", 0.5159, 0.8517, 0.0517], ["S", 0.1836, 0.5179, 0.9913], ["S", 0.1824, 0.5187, 0.1136], ["Mo", 0.5164, 0.3518, 0.0521], ["S", 0.1826, 0.0186, 0.9908], ["S", 0.1835, 0.019, 0.1135], ["Mo", 0.683, 0.6865, 0.0522], ["S", 0.3497, 0.352, 0.9909], ["S", 0.3492, 0.3517, 0.1136], ["Mo", 0.8493, 0.0184, 0.0519], ["S", 0.5158, 0.6845, 0.9907], ["S", 0.516, 0.686, 0.1135], ["Mo", 0.6827, 0.1849, 0.0518], ["S", 0.3491, 0.8517, 0.9904], ["S", 0.3498, 0.8523, 0.1132], ["Mo", 0.8509, 0.5196, 0.0523], ["S", 0.5162, 0.1852, 0.9905], ["S", 0.5164, 0.1847, 0.1132], ["Mo", 0.0162, 0.8519, 0.0524], ["S", 0.6845, 0.5206, 0.9917], ["S", 0.684, 0.5206, 0.1129], ["Mo", 0.016, 0.3516, 0.0522], ["S", 0.6829, 0.0183, 0.9904], ["S", 0.6824, 0.0185, 0.1131], ["N", 0.0246, 0.7829, 0.4996], ["O", 0.6382, 0.5856, 0.3187], ["O", 0.7214, 0.9007, 0.7267], ["O", 0.6818, 0.3327, 0.7852], ["O", 0.8982, 0.3178, 0.3771], ["O", 0.6393, 0.6094, 0.7757], ["Ti", 0.7498, 0.8719, 0.4674], ["O", 0.909, 0.2285, 0.7909], ["O", 0.3771, 0.2895, 0.3108], ["Ti", 0.1234, 0.9379, 0.4483], ["O", 0.9868, 0.1513, 0.3208], ["O", 0.4235, 0.2644, 0.4166], ["Ti", 0.4299, 0.5326, 0.7665], ["O", 0.4824, 0.9542, 0.7322], ["O", 0.9774, 0.0776, 0.7394], ["Ti", 0.8091, 0.0088, 0.7831], ["O", 0.8396, 0.0425, 0.4163], ["N", 0.4654, 0.4696, 0.4876], ["O", 0.0368, 0.7993, 0.7923], ["N", 0.1856, 0.0538, 0.5058], ["Ti", 0.1372, 0.5547, 0.7101], ["Ti", 0.4275, 0.6119, 0.4947], ["O", 0.4581, 0.1857, 0.6656], ["N", 0.4499, 0.8947, 0.6305], ["Ti", 0.552, 0.365, 0.4717], ["O", 0.7047, 0.3147, 0.4347], ["Ti", 0.297, 0.4225, 0.6594], ["O", 0.1696, 0.6664, 0.5521], ["O", 0.7255, 0.5491, 0.4172], ["Ti", 0.8719, 0.6435, 0.6468], ["Ti", 0.9009, 0.166, 0.5421], ["O", 0.863, 0.8589, 0.3165], ["Sm", 0.5117, 0.7757, 0.6878], ["O", 0.2189, 0.7394, 0.7401], ["Ti", 0.8239, 0.4453, 0.3828], ["Ti", 0.5344, 0.0757, 0.6739], ["O", 0.6436, 0.148, 0.603], ["Sm", 0.2654, 0.2857, 0.5354], ["Ti", 0.748, 0.1587, 0.4222], ["Ti", 0.3607, 0.0352, 0.5195], ["Ti", 0.1439, 0.4824, 0.5781], ["O", 0.877, 0.1375, 0.6179], ["O", 0.6905, 0.362, 0.3315], ["O", 0.1566, 0.338, 0.6039], ["Ti", 0.0858, 0.9239, 0.5626], ["O", 0.0443, 0.1889, 0.5085], ["Ti", 0.2852, 0.2384, 0.3738], ["N", 0.9683, 0.5393, 0.4551], ["O", 0.2447, 0.4832, 0.5213], ["O", 0.3049, 0.682, 0.4554], ["Ti", 0.264, 0.1481, 0.6591], ["N", 0.0855, 0.5936, 0.8782], ["Ti", 0.8356, 0.2774, 0.6444], ["O", 0.3531, 0.8702, 0.8503], ["N", 0.253, 0.937, 0.5816], ["N", 0.9886, 0.3539, 0.6943], ["O", 0.7599, 0.9641, 0.5321], ["Ti", 0.591, 0.9614, 0.5772], ["O", 0.8849, 0.7387, 0.7095], ["O", 0.5726, 0.021, 0.4069], ["Ti", 0.4408, 0.8784, 0.4499], ["O", 0.3795, 0.337, 0.6162], ["O", 0.9009, 0.8087, 0.6034], ["O", 0.9451, 0.372, 0.5637], ["N", 0.2476, 0.59, 0.6434], ["Ti", 0.0576, 0.3288, 0.3443], ["O", 0.5767, 0.3787, 0.8847], ["O", 0.1109, 0.0717, 0.6117], ["O", 0.806, 0.4456, 0.6426], ["O", 0.4632, 0.716, 0.7809], ["O", 0.8367, 0.8869, 0.8223], ["O", 0.1952, 0.9865, 0.7017], ["Ti", 0.6198, 0.4409, 0.8173], ["O", 0.4274, 0.3919, 0.8023], ["Ti", 0.8251, 0.7356, 0.7883], ["O", 0.9662, 0.5181, 0.7606], ["O", 0.6748, 0.5832, 0.6164], ["N", 0.2741, 0.901, 0.4516], ["Ti", 0.9521, 0.0092, 0.3683], ["N", 0.4663, 0.2309, 0.5262], ["Ti", 0.9934, 0.6271, 0.8222], ["N", 0.7394, 0.4688, 0.522], ["Ti", 0.689, 0.7292, 0.578], ["N", 0.7182, 0.1915, 0.7016], ["N", 0.5826, 0.3839, 0.2257], ["O", 0.68, 0.8588, 0.6256], ["Sm", 0.898, 0.9737, 0.6623], ["N", 0.2269, 0.472, 0.7466], ["O", 0.1137, 0.4558, 0.2917], ["Ti", 0.8444, 0.3878, 0.4995], ["O", 0.9137, 0.6231, 0.347], ["O", 0.4677, 0.5535, 0.6937], ["Ti", 0.1038, 0.8094, 0.7218], ["O", 0.6524, 0.9985, 0.8195], ["Ti", 0.4773, 0.8851, 0.7992], ["N", 0.4845, 0.9487, 0.518], ["O", 0.5069, 0.6958, 0.5582], ["O", 0.5665, 0.7835, 0.4504], ["O", 0.204, 0.3516, 0.3835], ["O", 0.8735, 0.8305, 0.4157], ["Ti", 0.8366, 0.6367, 0.4801], ["N", 0.746, 0.7284, 0.5078], ["Ti", 0.5653, 0.399, 0.2982], ["N", 0.2158, 0.2563, 0.6989], ["Ti", 0.8274, 0.3185, 0.7563], ["N", 0.8163, 0.5956, 0.8349], ["Sm", 0.5916, 0.3548, 0.6003], ["N", 0.1309, 0.0515, 0.3858], ["Ti", 0.7929, 0.6813, 0.3589], ["Ti", 0.2432, 0.7721, 0.6146], ["Ti", 0.1407, 0.6926, 0.4805], ["N", 0.7871, 0.1906, 0.4919], ["Ti", 0.0717, 0.2779, 0.7398], ["N", 0.0682, 0.7056, 0.6531], ["H", 0.6725, 0.4077, 0.2065], ["H", 0.5046, 0.3576, 0.1991], ["H", 0.2003, 0.5068, 0.2732], ["H", 0.8419, 0.8678, 0.2805], ["H", 0.0433, 0.5095, 0.9027], ["H", 0.3724, 0.9209, 0.8831], ["H", 0.1908, 0.6521, 0.8827], ["H", 0.652, 0.4093, 0.9098]]}, "structure_after_r2scan": {"lattice_angstrom": [[11.0, 0.0, 0.0], [-5.5, 9.526, 0.0], [0.0, 0.0, 25.319]], "sites_fractional": [["Mo", 0.235, 0.7182, 0.0498], ["S", 0.9012, 0.3842, 0.9884], ["S", 0.9021, 0.3847, 0.1116], ["Mo", 0.4015, 0.051, 0.0498], ["S", 0.0687, 0.7191, 0.9883], ["S", 0.0688, 0.7183, 0.1117], ["Mo", 0.2351, 0.2182, 0.0497], ["S", 0.9022, 0.8851, 0.988], ["S", 0.9016, 0.885, 0.1116], ["Mo", 0.4022, 0.5515, 0.0499], ["S", 0.0685, 0.2181, 0.988], ["S", 0.0685, 0.2181, 0.1114], ["Mo", 0.5686, 0.8846, 0.0496], ["S", 0.2357, 0.5515, 0.9882], ["S", 0.2352, 0.5514, 0.1115], ["Mo", 0.5684, 0.3844, 0.0498], ["S", 0.235, 0.0512, 0.9881], ["S", 0.2353, 0.0518, 0.1115], ["Mo", 0.7354, 0.7187, 0.0497], ["S", 0.4019, 0.3848, 0.9881], ["S", 0.4015, 0.3845, 0.1113], ["Mo", 0.9018, 0.0515, 0.0497], ["S", 0.5686, 0.7179, 0.9879], ["S", 0.5688, 0.7183, 0.1114], ["Mo", 0.735, 0.2174, 0.05], ["S", 0.4017, 0.8846, 0.988], ["S", 0.4019, 0.8845, 0.1114], ["Mo", 0.9027, 0.552, 0.0499], ["S", 0.5684, 0.217, 0.9885], ["S", 0.5682, 0.2173, 0.1114], ["Mo", 0.0684, 0.8849, 0.0501], ["S", 0.7363, 0.5522, 0.9885], ["S", 0.7358, 0.552, 0.1111], ["Mo", 0.0686, 0.3846, 0.0498], ["S", 0.7352, 0.0514, 0.988], ["S", 0.735, 0.0509, 0.1115], ["N", 0.0143, 0.7749, 0.4969], ["O", 0.6184, 0.5709, 0.321], ["O", 0.7123, 0.8873, 0.7327], ["O", 0.6574, 0.321, 0.7854], ["O", 0.8854, 0.3105, 0.3767], ["O", 0.6184, 0.5939, 0.7776], ["Ti", 0.7397, 0.8663, 0.467], ["O", 0.8816, 0.2187, 0.7938], ["O", 0.3607, 0.2757, 0.3088], ["Ti", 0.1143, 0.9298, 0.4463], ["O", 0.9674, 0.1405, 0.3195], ["O", 0.4077, 0.2679, 0.4161], ["Ti", 0.4092, 0.5175, 0.7709], ["O", 0.4655, 0.9369, 0.7317], ["O", 0.9631, 0.067, 0.753], ["Ti", 0.7885, 0.9937, 0.7901], ["O", 0.8261, 0.0332, 0.4163], ["N", 0.4606, 0.4695, 0.491], ["O", 0.0145, 0.7892, 0.7942], ["N", 0.1741, 0.0425, 0.5039], ["Ti", 0.1184, 0.5446, 0.7133], ["Ti", 0.4198, 0.6104, 0.497], ["O", 0.4328, 0.1617, 0.6663], ["N", 0.4317, 0.8772, 0.6301], ["Ti", 0.5412, 0.3612, 0.4717], ["O", 0.6925, 0.3065, 0.4353], ["Ti", 0.2676, 0.4059, 0.6627], ["O", 0.1533, 0.6566, 0.5529], ["O", 0.7124, 0.5396, 0.4176], ["Ti", 0.8565, 0.6337, 0.6479], ["Ti", 0.8847, 0.1537, 0.5431], ["O", 0.8495, 0.8477, 0.3154], ["Sm", 0.5008, 0.7586, 0.689], ["O", 0.1973, 0.7282, 0.7431], ["Ti", 0.8056, 0.4335, 0.3811], ["Ti", 0.5185, 0.0599, 0.6733], ["O", 0.6305, 0.1307, 0.604], ["Sm", 0.2513, 0.2757, 0.5353], ["Ti", 0.7364, 0.1517, 0.4219], ["Ti", 0.3476, 0.0253, 0.5188], ["Ti", 0.1282, 0.474, 0.5788], ["O", 0.8712, 0.1328, 0.6201], ["O", 0.6701, 0.3442, 0.3322], ["O", 0.1397, 0.329, 0.6044], ["Ti", 0.0733, 0.9134, 0.5612], ["O", 0.0257, 0.1758, 0.5078], ["Ti", 0.2692, 0.2329, 0.3725], ["N", 0.9575, 0.5297, 0.4564], ["O", 0.2369, 0.4814, 0.5236], ["O", 0.2941, 0.6754, 0.4569], ["Ti", 0.2444, 0.1367, 0.6578], ["N", 0.0728, 0.5717, 0.8751], ["Ti", 0.8231, 0.2649, 0.6452], ["O", 0.3232, 0.866, 0.847], ["N", 0.2401, 0.9288, 0.5815], ["N", 0.9698, 0.342, 0.6983], ["O", 0.747, 0.9539, 0.5335], ["Ti", 0.5703, 0.9401, 0.5766], ["O", 0.8666, 0.7258, 0.7113], ["O", 0.5623, 0.0125, 0.4059], ["Ti", 0.4293, 0.8705, 0.4484], ["O", 0.3596, 0.3243, 0.6209], ["O", 0.8942, 0.802, 0.6037], ["O", 0.9292, 0.3613, 0.5643], ["N", 0.2269, 0.5772, 0.6458], ["Ti", 0.0402, 0.3191, 0.3412], ["O", 0.566, 0.3765, 0.8885], ["O", 0.1037, 0.0693, 0.6062], ["O", 0.7953, 0.4383, 0.6439], ["O", 0.4417, 0.7015, 0.7844], ["O", 0.8101, 0.8672, 0.8296], ["O", 0.1535, 0.9719, 0.6999], ["Ti", 0.6004, 0.4293, 0.8191], ["O", 0.406, 0.3777, 0.8071], ["Ti", 0.8045, 0.7245, 0.7917], ["O", 0.9456, 0.5096, 0.7613], ["O", 0.6634, 0.5816, 0.618], ["N", 0.2649, 0.8946, 0.4488], ["Ti", 0.9364, 0.9999, 0.367], ["N", 0.4528, 0.2215, 0.5244], ["Ti", 0.9783, 0.6188, 0.823], ["N", 0.7255, 0.4609, 0.5218], ["Ti", 0.6869, 0.7321, 0.5789], ["N", 0.6997, 0.1803, 0.7017], ["N", 0.58, 0.3858, 0.2265], ["O", 0.6782, 0.8575, 0.6286], ["Sm", 0.9026, 0.9737, 0.6689], ["N", 0.2058, 0.4576, 0.7497], ["O", 0.0884, 0.4398, 0.2867], ["Ti", 0.8311, 0.3786, 0.5], ["O", 0.8969, 0.6115, 0.3463], ["O", 0.441, 0.5268, 0.6977], ["Ti", 0.0807, 0.7971, 0.7232], ["O", 0.6259, 0.9845, 0.8219], ["Ti", 0.4532, 0.8715, 0.7999], ["N", 0.4721, 0.9417, 0.5167], ["O", 0.5027, 0.7054, 0.5596], ["O", 0.5556, 0.7752, 0.4501], ["O", 0.1893, 0.3478, 0.3799], ["O", 0.8592, 0.8207, 0.4142], ["Ti", 0.8249, 0.6293, 0.4802], ["N", 0.7402, 0.7261, 0.5082], ["Ti", 0.5483, 0.3872, 0.2991], ["N", 0.1741, 0.2311, 0.6972], ["Ti", 0.8051, 0.3076, 0.7571], ["N", 0.7997, 0.583, 0.8365], ["Sm", 0.5763, 0.345, 0.6021], ["N", 0.1165, 0.0467, 0.3854], ["Ti", 0.7775, 0.6718, 0.3588], ["Ti", 0.2275, 0.7613, 0.6153], ["Ti", 0.1284, 0.6827, 0.4805], ["N", 0.7748, 0.1821, 0.4919], ["Ti", 0.0513, 0.2663, 0.7456], ["N", 0.0537, 0.6979, 0.6544], ["H", 0.6752, 0.4247, 0.2092], ["H", 0.5028, 0.3409, 0.1992], ["H", 0.1777, 0.514, 0.2746], ["H", 0.8329, 0.8585, 0.2789], ["H", 0.0325, 0.4848, 0.8982], ["H", 0.3457, 0.9306, 0.8759], ["H", 0.1767, 0.6349, 0.8826], ["H", 0.6514, 0.412, 0.9088]]}, "definitions": "The barrier for holes is the channel's valence edge less the insulator's, and that for electrons is the insulator's conduction edge less the channel's. By our own rule, the glass's valence edge passes over one filled level for every 20 anions, which in oxides usually puts it 0.2 to 0.7 eV under the highest, and with nitrogen can put it further. Its conduction edge passes over up to as many empty levels that are spread over fewer than ten atoms.", "run_times": ["r²SCAN and HSE06 on the channel in our DFT code, 2 runs (3 to 12 atoms): 8 to 30 s each on 16 vCPUs (AMD EPYC, Intel Xeon).", "melt, quench and vibrations of the glass with PET-MAD, 6 runs (105 atoms): 2,198 to 2,518 s each on 4 vCPUs (AMD EPYC).", "r²SCAN relaxation of the glass in our DFT code, 6 runs (105 atoms): 183 to 1,029 s each on 16 vCPUs (AMD EPYC, Intel Xeon).", "levels of the glass in our DFT code, once with HSE06 and twice with dielectric-dependent PBE0, 6 runs (105 atoms): 328 to 604 s each on 16 vCPUs (AMD EPYC, Intel Xeon).", "melt and quench of the film with PET-MAD, 16 runs (122 atoms): 1,576 to 4,232 s each on 4 vCPUs (AMD EPYC).", "relaxation of the sheet on the film with PET-MAD and D3, 16 runs (158 atoms): 434 to 843 s each on 4 vCPUs (AMD EPYC).", "r²SCAN+rVV10 relaxation of the stack in our DFT code, 16 runs (158 atoms): 72 to 212 s each on 16 vCPUs (AMD EPYC, Intel Xeon)."]}